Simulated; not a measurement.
{"material": "amorphous Si₆₆Zr₂₂Ba₁₂ oxynitride with 66% N", "nominal_atomic_percent": {"Ba": 4.97, "N": 38.65, "O": 19.91, "Si": 27.35, "Zr": 9.12}, "how_its_cells_were_made": "The learned potential PET-MAD-S 1.6 cooled 6 melts of about 99 atoms (starting temperature 3700 to 4400 K) at 81 to 96 K/ps, with its pressure corrected to DFT's, to 45% of their starting temperature, and then to 300 K in a few ps. VASP, in r²SCAN+rVV10 without spin, then relaxed each glass's atoms and volume at 0 K. Springs kept the hot anions from pairing. So fast a quench leaves more disorder than a real glass has, and the composition may really crystallise or unmix.", "cells": 6, "density": {"method": "The volume that VASP's r²SCAN+rVV10 gave after the learned potential's quench.", "known_error": "It was 4% from the measured density (root mean square) in 45 oxide glasses and dense films.", "g_per_cm3": 3.94}, "thermal_conductivity": {"method": "Calculated by the harmonic theory of Allen and Feldman, in r²SCAN+rVV10 without spin, by our plane-wave PAW DFT code. That relaxed each cell's atoms again at its volume, to 0.003 eV/Å, and found its force constants by perturbation theory, at 500 eV and Γ. They were interpolated to 4×4×4 wavevectors, with the long-ranged forces of the Born charges. A mode's diffusivity sums its couplings to the others by the heat flux, and we gave that sum's delta function a Gaussian's standard deviation of 1.4 to 1.6 meV, which is four spacings of the lower half of the modes. The modes have Bose–Einstein statistics, and the structure is frozen at every temperature. Anharmonicity, the long free paths of sound waves, any electrons' heat and a film's interfaces are left out.", "known_error": "It usually reads low, and it failed its check on films. For about 55 bulk oxide glasses at room temperature, it gave a median 0.8 of the measured value, and 0.65 to 1.1 for eight in ten. About a quarter of those were measured as diffusivities, which we multiplied by our own heat capacities. For 19 oxide and nitride films the median was 0.8 too, but that range was 0.5 to 1.6, and it predicted the changes between one laboratory's films no better than assuming none. In–Zn and In–Ga–Zn oxides read 0.45 to 0.75, and no oxide of Hf or Zr could be checked. Other temperatures are nearly unchecked, and the cold values can be much lower still, as Si₃N₄'s was at 100 K.", "numerical_tests": "In tests on three to fourteen oxide cells each, other k-points, a higher cutoff or HSE06 moved the value at 300 K by under 2%. Twice the atoms moved Al₂O₃'s by 2%, and SiO₂'s by −1 ± 8%. VASP's force constants, with our own sum, agreed within 3% in two cells.", "at_300_k_w_per_m_k": 0.773, "its_standard_error_over_the_cells": 0.01, "by_cell_at_300_k_w_per_m_k": {"1": 0.777, "2": 0.777, "3": 0.83, "4": 0.735, "5": 0.771, "6": 0.747}, "thermal_diffusivity_at_300_k_mm2_per_s": 0.391, "by_temperature_w_per_m_k": {"100 K": 0.345, "150 K": 0.501, "200 K": 0.618, "250 K": 0.706, "300 K": 0.773, "400 K": 0.864, "500 K": 0.919, "600 K": 0.954}}, "minimum_thermal_conductivity": {"method": "Cahill and Pohl's formula, for comparison, with the speeds of sound from Voigt's averages of VASP's r²SCAN+rVV10 elastic constants. For those a learned potential proposed how the ions follow a strain.", "known_error": "For about 75 oxides and nitrides, the value at 300 K was a median 1.0 times the measured one, and 0.7 to 1.6 for eight in ten. Such cells' Young's moduli average about a fifth under the measured ones, so the speeds are probably a tenth low.", "longitudinal_and_transverse_speeds_km_per_s": [6.62, 3.66], "at_300_k_w_per_m_k": 1.2, "at_high_temperature_w_per_m_k": 1.4}, "thermodynamics": {"method": "Our harmonic sums over the same r²SCAN+rVV10 modes of our DFT code, at constant volume.", "known_error": "They weren't checked against measurements. They leave out anharmonicity, expansion, the glass transition and the configurational entropy.", "heat_capacity_j_per_g_k": {"100 K": 0.177, "150 K": 0.278, "200 K": 0.367, "250 K": 0.441, "300 K": 0.501, "400 K": 0.59, "500 K": 0.646, "600 K": 0.684}, "vibrational_entropy_at_300_k_j_per_k_and_mole_of_atoms": 15.0, "zero_point_energy_mev_per_atom": 93.8}, "vibrations": {"method": "Our sums over the same harmonic r²SCAN+rVV10 modes and Allen–Feldman diffusivities of our DFT code, with the cells pooled. A participation ratio is 1 where all atoms share a mode's energy equally.", "known_error": "They weren't checked against measurements. In four cells of various glasses, VASP's wavenumbers agreed within about 5 cm⁻¹ (root mean square). So small a cell describes the lowest band poorly, and overstates a localised mode's participation ratio.", "columns": ["per cent of the modes", "their mean diffusivity in mm²/s", "per cent of the conductivity at 300 K", "their mean participation ratio at Γ", "per cent of the infrared intensity at Γ, by the Born charges of every cell"], "by_wavenumber_per_cm": {"0 to 100": [6.6, 0.57, 15.0, 0.09, 0.7], "100 to 200": [12.1, 0.514, 24.0, 0.28, 2.2], "200 to 300": [12.6, 0.442, 19.9, 0.41, 3.7], "300 to 400": [12.5, 0.392, 15.8, 0.43, 5.7], "400 to 500": [11.4, 0.333, 10.7, 0.41, 8.0], "500 to 600": [8.8, 0.268, 5.5, 0.34, 9.5], "600 to 700": [7.7, 0.214, 3.2, 0.28, 9.8], "700 to 800": [7.3, 0.192, 2.1, 0.24, 13.7], "800 to 900": [7.0, 0.19, 1.6, 0.17, 20.1], "900 to 1000": [6.8, 0.216, 1.3, 0.16, 13.1], "1000 to 1100": [5.0, 0.208, 0.7, 0.11, 9.7], "1100 to 1200": [1.9, 0.133, 0.1, 0.05, 3.1], "1200 to 1300": [0.3, 0.041, 0.0, 0.02, 0.6], "1300 to 1400": [0.1, 0.016, 0.0, 0.02, 0.2]}}, "dielectric_response": {"method": "Perturbation theory in r²SCAN+rVV10 by our DFT code, on a shifted 2×2×2 mesh, with the ions' part from the harmonic modes at Γ. One soft mode can dominate that part in a cell, so these are medians over every cell.", "known_error": "These weren't themselves checked against measurements. In 356 oxide cells both constants were a median 2% above those of a method in VASP, whose static constant erred by about 25% against measured oxides. That one was 1.6 to 1.8 times too high for five of nine films with much La or Zr, and only 0.4 to 0.6 of the four highest measured constants, those of Nb₂O₅, SrTa₂O₆, LaLuO₃ and a bismuth borate.", "electronic_dielectric_constant": 4.19, "static_dielectric_constant": 12.7, "mean_born_charges_e": {"Ba": 2.81, "N": -2.59, "O": -2.19, "Si": 3.23, "Zr": 4.48}}, "run_times": ["r²SCAN+rVV10 relaxation, perturbation theory with a field and Allen–Feldman sums in our DFT code, 6 runs (97 to 103 atoms): 403 to 470 s each on 16 vCPUs (AMD EPYC)."]}